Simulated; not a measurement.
{"formula": "BiCuO2", "space_group": "P2_1/m", "property": "point defect", "of": {"defect": "Ni on Cu's site"}, "method": {"name": "r²SCAN+rVV10 supercell at one k-point, searched from several starting structures in PBEsol, corrected for its size, and set against HSE06's band edges", "program": "VASP 6.6.1, with our DFT code for the band edges and the permittivity, and pydefect 0.10.1 for the correction", "known_error": "Twenty-nine levels of Ti to Cu, nearly all in tetrahedral semiconductors, were 0.2 eV from measured ones on average, but both in gaps of over 3.5 eV were 0.8 too high; formation energies were 0.5 eV off for Schottky and Frenkel pairs, nearly all in halides, and a like calculation of neutral oxygen vacancies was 0.8 eV off."}, "notes": ["Charges from +3 to −1 were calculated, in a supercell of 64 atoms whose images lie 9.7 Å apart. There, at one mean-value k-point, away from Γ, VASP relaxed 22 defect structures with PBEsol, and then, with r²SCAN+rVV10, the best at each charge that the defect held. A relaxation stops, often at its first step in the second functional, once it is predicted to gain under 4 meV more in the first or 8 meV in the second, and that gain is counted. One that runs out of steps may have up to 50 meV left. The size correction (after Kumagai and Oba) uses a static permittivity of 7 to 37 by axis.", "Where Ni has a partly filled d or f shell, its levels are less sure, since r²SCAN misplaces such a shell.", "The remaining notes are on the crystal's structure and ground state.", "r²SCAN binds monovalent Cu in oxides too weakly against divalent Cu and the metal, by about 0.1 eV for each Cu atom in our test against measurement. So it makes Cu₂O unstable against CuO and Cu, though the real one is stable.", "r²SCAN+rVV10 puts Cu's and Ag's filled d levels too high, so such a compound's gap is typically 0.8 to 1.5 eV too narrow, and can close."], "caution": "Some of these results are doubtful; see the notes after them.", "values": {"host_band_gap_eV": 1.83, "stable_charges": [1, 0, -1], "transition_levels": [{"charges": "+1/0", "above_valence_band_eV": 0.92, "below_conduction_band_eV": 0.91}, {"charges": "0/-1", "above_valence_band_eV": 1.74, "below_conduction_band_eV": 0.09}], "formation_energy_with_fermi_level_at_valence_band_top_eV": {"+1": 0.21, "0": 1.13, "-1": 2.87}, "formation_energy_with_fermi_level_in_mid_gap_eV": 1.12, "growth_for_these_energies": {"favours_the_defect": "most", "chemical_potentials_from_elements_at_0_K_eV": {"Ni": -0.65, "Cu": 0.0}, "in_equilibrium_with": ["the phases into which the crystal would decompose, in its place", "solid Bi₂CuO₄ from the Materials Project", "solid Bi₂O₃ from the Materials Project", "solid NiO from the Materials Project"]}, "unpaired_electrons": {"+1": 2, "0": 1, "-1": 0}, "capture_of_a_carrier": {"charge_before": 0, "captures": "hole", "zero_phonon_line_eV": 0.92, "relaxation_energy_eV": 0.47, "mean_phonon_energy_meV": 25, "huang_rhys_factor": 18.7, "classical_barrier_to_nonradiative_capture_eV": 0.11, "emission_peak_if_radiative_eV": 0.45, "emission_width_at_300_K_eV": 0.38}}, "structure": {"cell": {"a": 6.019, "b": 3.559, "c": 6.624, "beta": 117.71}, "sites": [["Bi", "2e", 0.0864, 0.25, 0.2723], ["Cu", "2e", 0.4667, 0.25, 0.8393], ["O", "2e", 0.1248, 0.25, 0.6964], ["O", "2e", 0.7994, 0.25, 0.9205]], "relaxed_in": "r²SCAN+rVV10", "starting_structure": "a calculated one from the Materials Project"}, "ground_state": {"method": "r²SCAN+rVV10", "program": "our DFT code", "energy_above_hull_meV_per_atom": 63, "magnetic_order": "none"}, "notes_on_the_results": {"notes": ["Aligned by the mean electrostatic potential, HSE06's valence-band top lies 0.66 eV below r²SCAN+rVV10's, and its conduction-band bottom 0.21 eV above r²SCAN+rVV10's, whose gap is 0.96 eV with the supercell's settings. These values leave out spin–orbit coupling, which narrows the ground state's gap by 0.07 eV. Unless it is said below, a deep level stays put while those edges move, so its depth changes by that edge's shift.", "At a charge of +1, with two unpaired electrons and 67% of the atoms' spin on one Ni, it has 2 O at 1.79 Å, where Cu had 2 O at 1.82 Å. At a charge of 0, with one unpaired electron and 86% of the atoms' spin on one Ni, it has 2 O at 1.79 Å, where Cu had 2 O at 1.82 Å. At a charge of −1, it has 2 O at 1.81 Å, where Cu had 2 O at 1.82 Å.", "These energies put the crystal 63 meV per atom above its competing phases of other formulas, so it is taken as level with them, which narrows the chemical potentials' range or fixes them.", "At a charge of 0 the defect can capture a hole from the valence-band top, which frees 0.92 eV. The atoms then move, by 2.3 amu^½ Å in mass-weighted distance, and give 0.47 eV to phonons, so the emission peaks at 0.45 eV. Of that relaxation, 0.18 eV is the correction for the cell's size, mostly for the ions' polarisation beyond it. The motion and its forces are only those within the cell. By the forces that set off that motion, the phonons' mean energy is 25 meV, and so the Huang–Rhys factor is 19. That makes the band 0.26 eV wide at half its height in the cold, and 0.38 eV at 300 K. The two states' parabolas cross 0.11 eV up, which is the classical barrier to capture without light. Any error in HSE06's gap passes into these energies. Stiff modes rule the phonons' mean energy, so the Huang–Rhys factor is a lower bound. This isn't the light of a transition within Ni's own d or f shells, which wasn't calculated. In our tests in GaN, this method's emission peaks were 0.15 to 0.9 eV too low.", "O₂ is taken as no richer than at 1000 K and 1 bar, and all else is at 0 K. No growth is in equilibrium with so unstable a crystal. Its own atoms' chemical potentials are on average 0.06 eV higher than those that are used, and one element's may be many times that, which would shift the formation energies, but not the levels.", "The level (0/−1) lies inside r²SCAN's own conduction band, and would leave the gap if it moved with that edge to HSE06's. The level (0/−1) lies so near the conduction-band bottom that the charge −1 may not be stable. Only the nearest neighbours are listed, so longer bonds may be left out.", "The remaining notes are on the crystal's structure and ground state.", "Learned potentials relaxed some other structures of this formula and put them higher, and DFT didn't calculate them, so one may still be lower."]}, "run_times": {"this_property": ["Our DFT code, r²SCAN single point, 2 runs (8 atoms): 7 s (80 k-points) and 12 s (288 k-points) on 4 vCPUs (AMD EPYC).", "Our DFT code, r²SCAN single point with band energies, 3 runs (8 atoms, 80 k-points): from 9 s (bands at 42 k-points) to 17 s (bands at 153 k-points) on 4 vCPUs (AMD EPYC), summing to 35 s.", "Our DFT code, HSE06 single point with band energies (8 atoms, 128 k-points, bands at 2 k-points): 60 s on 16 vCPUs (AMD EPYC).", "Our DFT code, r²SCAN single point with band energies (8 atoms, 150 k-points, bands at 4 k-points): 9 s on 4 vCPUs (AMD EPYC).", "Our DFT code, r²SCAN DFPT Γ-point phonons, permittivity and Born charges with their ground state (8 atoms, 180 k-points, further k-points of its own for the field's response): 44 s on 16 vCPUs (AMD EPYC).", "pydefect, finite-size charge corrections, 25 runs: 2 to 3 s each on 4 vCPUs, summing to 59 s.", "Its runs, timed or not, include those on the perfect crystal, and any on an element, but not those behind its hull of competing phases."]}}